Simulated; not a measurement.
{"formula": "Y2Au5Si3", "space_group": "Cmc2_1", "property": "relaxed structure and formation energy", "method": {"name": "r²SCAN", "program": "our DFT code", "known_error": "On alloys and other crystals with few anions or none in our tests, it missed measured formation enthalpies by 0.05 eV per atom and volumes by 1.5% on average. Its competing phases and elements may have used any of our builds. Put on one zero, their energies agreed within 0.13 meV per atom in nine of ten, but about one magnetic run in fifty ended in another state."}, "notes": ["A learned potential took the relaxation's first steps, and DFT finished it. No distortion of lower symmetry was looked for, except any that an order of spins or orbitals brings, so the crystal may be unstable against one.", "The values with spin–orbit coupling rest on a further run, with no atom moved. All the others leave it out. In our tests on six compounds, our DFT code and VASP differed by 0.01 eV per atom on average in the coupling's effect on the formation energy.", "The hull is built from a list of measured and predicted phases of these elements, in the same method. Most of those were relaxed by a learned potential and then loosely by DFT, which in a few left the potential's cell as it was.", "In our tests the cohesive energies of 22 transition metals missed by 0.4 eV per atom on average, and a compound carries its elements' errors in proportion.", "The states at the Fermi level are averaged over about 0.1 eV.", "A label such as Y1 counts that element's sites, in the structure's order.", "The formation energy is relative to hcp Y (ferromagnetic in r²SCAN, unlike the real metal; the moments lower that metal by about 40 meV per Y atom), fcc Au and diamond Si.", "Our list of phases has no other structure of this formula, so none was compared."], "values": {"formation_energy_eV_per_atom": -0.577, "energy_above_hull_meV_per_atom": 44, "cohesive_energy_eV_per_atom": 4.51, "band_gap_eV": 0.0, "states_at_fermi_level_per_eV_per_atom": 0.23, "unenhanced_sommerfeld_coefficient_mJ_per_K2_per_mol_of_atoms": 0.55, "density_g_per_cm3": 11.1, "volume_Å3_per_atom": 18.66, "magnetic_order": "none", "formation_energy_with_spin_orbit_eV_per_atom": -0.599, "band_gap_with_spin_orbit_eV": 0.0, "states_at_fermi_level_with_spin_orbit_per_eV_per_atom": 0.24, "dimensions_of_bonding": 3, "is_polar": true, "nearest_neighbours_Å": {"Au–Si": 2.43, "Y–Si": 3.0}, "neighbours": {"Y1": "6 Si at 3.00 to 3.33 Å, 8 Au at 3.10 to 3.32 Å and 2 Y at 3.68 Å", "Y2": "6 Si at 3.01 to 3.54 Å and 10 Au at 3.06 to 3.59 Å [1 more Si at 4.01 Å]", "Au1": "3 Si (1 at 2.50 and 2 at 2.54 Å), 3 Au (1 at 2.95 and 2 at 3.05 Å) and 4 Y (3 at 3.10 and 1 at 3.16 Å)", "Au2": "4 Si (1 at 2.43, 2 at 2.74 and 1 at 2.84 Å), 5 Au (1 at 2.90, 2 at 3.08 and 2 at 3.13 Å) and 3 Y (2 at 3.23 and 1 at 3.43 Å)", "Au3": "3 Si (1 at 2.50 and 2 at 2.58 Å), 4 Au (1 at 2.90, 1 at 2.95 and 2 at 3.13 Å) and 3 Y (1 at 3.06 and 2 at 3.07 Å)", "Au4": "2 Si at 2.52 and 2.57 Å (135° apart), 5 Au (1 at 3.01, 2 at 3.05 and 2 at 3.08 Å) and 3 Y (2 at 3.32 and 1 at 3.59 Å) [2 more Si at 3.35 Å]", "Au5": "4 Si (2 at 2.51, 1 at 2.53 and 1 at 2.88 Å), 1 Au at 3.01 Å and 5 Y (2 at 3.13, 2 at 3.14 and 1 at 3.23 Å)", "Si1": "4 Au (1 at 2.43, 1 at 2.50 and 2 at 2.51 Å) and 4 Y (1 at 3.00, 2 at 3.01 and 1 at 3.33 Å)", "Si2": "7 Au at 2.50 to 2.84 Å and 3 Y (2 at 3.21 and 1 at 3.54 Å) [1 more Y at 4.01 Å]", "Si3": "5 Au (4 at 2.52 to 2.54 and 1 at 2.88 Å) and 5 Y (2 at 3.07, 2 at 3.10 and 1 at 3.50 Å)"}, "shortest_distances_of_other_pairs_Å": {"Si–Si": 3.83}, "lowest_mixture_of_other_formulas": [{"formula": "Y2Au6Si3", "space_group": "P-62m", "share_of_atoms": 0.77, "formation_energy_eV_per_atom": -0.58, "structure_is_from": "Alexandria"}, {"formula": "Y3Au4Si4", "space_group": "Immm", "share_of_atoms": 0.22, "formation_energy_eV_per_atom": -0.793, "structure_is_from": "OQMD"}, {"formula": "Si", "share_of_atoms": 0.01}], "energy_above_that_mixture_meV_per_atom": 44}, "structure": {"cell": {"a": 4.329, "b": 24.344, "c": 7.084}, "sites": [["Y", "4a", 0, 0.0203, 0], ["Y", "4a", 0, 0.3251, 0.0212], ["Au", "4a", 0, 0.1007, 0.3395], ["Au", "4a", 0, 0.1928, 0.8538], ["Au", "4a", 0, 0.2193, 0.2534], ["Au", "4a", 0, 0.3772, 0.5468], ["Au", "4a", 0, 0.4475, 0.1977], ["Si", "4a", 0, 0.1048, 0.6916], ["Si", "4a", 0, 0.2716, 0.5572], ["Si", "4a", 0, 0.4524, 0.7919]], "relaxed_in": "r²SCAN", "before_relaxation": {"source": "a calculated one from the Alexandria database", "space_group": "Cmc2_1", "cell": {"a": 4.375, "b": 24.486, "c": 7.091}, "sites": [["Y", "4a", 0, 0.0198, 0], ["Y", "4a", 0, 0.3256, 0.0221], ["Au", "4a", 0, 0.1004, 0.3385], ["Au", "4a", 0, 0.1959, 0.847], ["Au", "4a", 0, 0.2175, 0.2516], ["Au", "4a", 0, 0.3765, 0.5425], ["Au", "4a", 0, 0.4473, 0.1952], ["Si", "4a", 0, 0.1052, 0.6962], ["Si", "4a", 0, 0.2706, 0.5559], ["Si", "4a", 0, 0.4525, 0.7934]]}}, "notes_on_the_results": {"notes": ["The relaxed crystal is itself among the listed phases, one from Alexandria.", "No lower state came from starting with parallel spins.", "Its electrons could fill whole bands, but these overlap the next by at least 1.74 eV."]}, "run_times": {"relaxation_and_ground_state": ["The learned potential PET-MAD, first guess at the structure, which DFT may not use (20 atoms): 14 s on 4 vCPUs (AMD EPYC).", "Our DFT code, r²SCAN single point (20 atoms, 36 k-points, spin-polarised): 1.9 min on 4 vCPUs (Intel Xeon).", "Our DFT code, r²SCAN single point, 4 runs (20 atoms): from 8 s (135 k-points, light settings) to 45 s (135 k-points, spin-polarised, light settings) on 16 vCPUs, summing to 1.7 min.", "Our DFT code, r²SCAN relaxation (20 atoms, 120 k-points, 7 steps): 62 s on 16 vCPUs (Intel Xeon).", "Our DFT code, r²SCAN single point with band energies (20 atoms, 120 k-points, bands at 123 k-points): 83 s on 16 vCPUs (Intel Xeon).", "Our DFT code, r²SCAN single point with density of states (20 atoms, 80 k-points, 640-point k-mesh for the density of states): 46 s on 16 vCPUs (Intel Xeon).", "Our DFT code, r²SCAN+SOC single point with density of states (20 atoms, 80 k-points, 640-point k-mesh for the density of states): 3.5 min on 16 vCPUs (Intel Xeon).", "Together these used 2.4 vCPU-hours."]}}